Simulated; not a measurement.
{"formula": "Y2AgGa9", "space_group": "P4/mmm", "property": "relaxed structure and formation energy", "method": {"name": "r²SCAN", "program": "dft", "known_error": "On alloys and other crystals with few anions or none in our tests, it missed measured formation enthalpies by 0.05 eV per atom and volumes by 1.5% on average. Its competing phases and elements may have used any of our builds. Put on one zero, their energies agreed within 0.13 meV per atom in nine of ten, but about one magnetic run in fifty ended in another state."}, "notes": ["The hull is built from a list of measured and predicted phases of these elements, in the same method. Most of those were relaxed by a learned potential and then loosely by DFT, which in a few left the potential's cell as it was.", "In our tests the cohesive energies of 22 transition metals missed by 0.4 eV per atom on average, and a compound carries its elements' errors in proportion.", "The states at the Fermi level are averaged over about 0.1 eV.", "A label such as Ga1 counts that element's sites, in the structure's order.", "The formation energy is relative to hcp Y (ferromagnetic in r²SCAN, unlike the real metal; the moments lower that metal by about 40 meV per Y atom), fcc Ag and α-Ga.", "Our list of phases has no other structure of this formula, so none was compared."], "structure": {"cell": {"a": 4.207, "c": 12.642}, "sites": [["Y", "2g", 0, 0, 0.3241], ["Ag", "1a", 0, 0, 0], ["Ga", "1c", 0.5, 0.5, 0], ["Ga", "2e", 0, 0.5, 0.5], ["Ga", "2h", 0.5, 0.5, 0.3503], ["Ga", "4i", 0, 0.5, 0.1497]], "relaxed_in": "r²SCAN", "before_relaxation": {"source": "a calculated one from the Alexandria database", "space_group": "P4/mmm", "cell": {"a": 4.287, "c": 12.529}, "sites": [["Y", "2g", 0, 0, 0.3272], ["Ag", "1a", 0, 0, 0], ["Ga", "1c", 0.5, 0.5, 0], ["Ga", "2e", 0, 0.5, 0.5], ["Ga", "2h", 0.5, 0.5, 0.3404], ["Ga", "4i", 0, 0.5, 0.1515]]}}, "values": {"formation_energy_eV_per_atom": -0.303, "energy_above_hull_meV_per_atom": 97, "cohesive_energy_eV_per_atom": 3.36, "band_gap_eV": 0.0, "states_at_fermi_level_per_eV_per_atom": 0.26, "unenhanced_sommerfeld_coefficient_mJ_per_K2_per_mol_of_atoms": 0.62, "density_g_per_cm3": 6.78, "volume_Å3_per_atom": 18.64, "magnetic_order": "none", "dimensions_of_bonding": 3, "is_polar": false, "nearest_neighbours_Å": {"Ag–Ga": 2.83, "Ga–Ga": 2.83, "Y–Ga": 2.99}, "neighbours": {"Y": "12 Ga (4 at 2.99, 4 at 3.05 and 4 at 3.06 Å) [cuboctahedron]", "Ag": "12 Ga (8 at 2.83 and 4 at 2.97 Å) [cuboctahedron]", "Ga1": "8 Ga at 2.83 Å and 4 Ag at 2.97 Å [cuboctahedron]", "Ga2": "8 Ga (4 at 2.83 and 4 at 2.97 Å) and 4 Y at 3.06 Å [cuboctahedron]", "Ga3": "8 Ga (4 at 2.83 and 4 at 3.30 Å) and 4 Y at 2.99 Å", "Ga4": "2 Ag at 2.83 Å, 8 Ga (2 at 2.83, 4 at 2.97 and 2 at 3.30 Å) and 2 Y at 3.05 Å"}, "lowest_mixture_of_other_formulas": [{"formula": "YGa6", "space_group": "P4/nbm", "share_of_atoms": 0.583, "formation_energy_eV_per_atom": -0.345, "structure_is_from": "the Materials Project"}, {"formula": "YAgGa3", "space_group": "I-4m2", "share_of_atoms": 0.417, "formation_energy_eV_per_atom": -0.479, "structure_is_by_analogy": true}], "energy_above_that_mixture_meV_per_atom": 97}, "notes_on_the_results": {"notes": ["DFT reaches this structure both by itself and after a learned potential has taken the relaxation's first steps. No distortion of lower symmetry was looked for, except any that an order of spins or orbitals brings, so the crystal may be unstable against one.", "No moments survive from a start with parallel spins."]}, "run_times": {"relaxation_and_ground_state": ["The learned potential PET-MAD, first guess at the structure, which DFT may not use (12 atoms): 10 s on 4 vCPUs (Intel Xeon).", "r²SCAN single point, 5 runs (12 atoms): from 9 s (36 k-points, spin-polarised) to 18 s (392 k-points) on 4 vCPUs (AMD EPYC), summing to 62 s.", "r²SCAN relaxation (12 atoms, 243 k-points, 8 steps): 18 s on 16 vCPUs (AMD EPYC).", "r²SCAN relaxation (12 atoms, 100 k-points, 5 steps): 19 s on 4 vCPUs (AMD EPYC).", "r²SCAN single point with band energies (12 atoms, 196 k-points, bands at 121 k-points): 9 s on 16 vCPUs (AMD EPYC).", "Together these used 13 vCPU-minutes."]}}